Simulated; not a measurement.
{"formula": "Y3CuGe3", "space_group": "C2/m", "property": "electric field gradients and quadrupole couplings", "method": {"name": "r²SCAN", "program": "dft", "known_error": "In our tests on 74 crystals, 83 quadrupole couplings of various elements lay typically 10% from the measured ones, and within 25% four times in five, though small ones can be far off."}, "notes": ["The gradients are for atoms at rest. Vzz is the tensor's principal value of largest size. A coupling is the size of eQVzz/h, for the isotope's tabulated quadrupole moment Q (Stone, IAEA, INDC(NDS)-0833, 2021). A site's number counts its element's sites in the structure's order."], "values": {"sites": {"Y1": {"Vzz_1e21_V_per_m2": 2.99, "asymmetry": 0.24}, "Y2": {"Vzz_1e21_V_per_m2": -1.16, "asymmetry": 0.02}, "Y3": {"Vzz_1e21_V_per_m2": -2.18, "asymmetry": 0.52}, "Cu": {"Vzz_1e21_V_per_m2": 1.48, "asymmetry": 0.08, "Vzz_axis": "towards a neighbouring Ge", "isotope": "63Cu", "quadrupole_coupling_size_MHz": 7.87, "highest_NQR_line_MHz": 3.94}, "Ge1": {"Vzz_1e21_V_per_m2": 11.5, "asymmetry": 0.24, "isotope": "73Ge", "quadrupole_coupling_size_MHz": 54.4, "highest_NQR_line_MHz": 9.02}, "Ge2": {"Vzz_1e21_V_per_m2": -10.4, "asymmetry": 0.19, "isotope": "73Ge", "quadrupole_coupling_size_MHz": 49.5, "highest_NQR_line_MHz": 8.23}, "Ge3": {"Vzz_1e21_V_per_m2": 9.34, "asymmetry": 0.65, "isotope": "73Ge", "quadrupole_coupling_size_MHz": 44.3, "highest_NQR_line_MHz": 7.12}}}, "structure": {"cell": {"a": 10.613, "b": 4.249, "c": 13.874, "beta": 110.41}, "sites": [["Y", "4i", 0.0334, 0, 0.3821], ["Y", "4i", 0.1, 0, 0.9227], ["Y", "4i", 0.2444, 0, 0.226], ["Cu", "4i", 0.2582, 0, 0.6031], ["Ge", "4i", 0.3626, 0, 0.4542], ["Ge", "4i", 0.3759, 0, 0.9233], ["Ge", "4i", 0.4642, 0, 0.7655]], "relaxed_in": "r²SCAN", "starting_structure": "a calculated one from the Alexandria database"}, "ground_state": {"method": "r²SCAN", "program": "dft", "energy_above_hull_meV_per_atom": 32, "magnetic_order": "none"}, "notes_on_the_results": {"notes": ["By Löwdin's projections, Cu's d orbitals hold 9.69 electrons, and dxy + dx²−y² − (dxz + dyz)/2 − dz² is −0.03, with z along the axis of Vzz. These counts move charge from anions to cations, so they compare only between sites with like neighbours, and to about 0.03 electron. A positive imbalance makes Vzz more positive, but uneven p orbitals, which aren't counted, often outweigh it.", "At Y1, Y2, Y3, Ge1, Ge2 and Ge3, a coarser mesh of k-points may change the gradient by up to a quarter, or by 0.04 × 10²¹ V/m² where it is small."]}, "run_times": {"this_property": ["r²SCAN single point with electric field gradients, 2 runs (14 atoms): 20 s (400 k-points) and 37 s (735 k-points) on 16 vCPUs (AMD EPYC).", "r²SCAN single point (14 atoms, 400 k-points): 33 s on 16 vCPUs (AMD EPYC).", "Together these used 24 vCPU-minutes."]}}